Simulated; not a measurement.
{"material": "Pm-3m FeNi₃(100) on P6/mmm ScB₂(11-20)", "family": "joints between two conductors", "design": {"substrate": "ScB2", "film": "FeNi3", "fit": 1}, "method": "One abrupt interface between two stoichiometric slabs in vacuum, at 0 K, with the film strained to the substrate. Indices are on the axes of each space group's standard setting. Each crystal was relaxed beforehand in r²SCAN+rVV10 in VASP. The learned potential PET-MAD ranked its faces and endings, and with D3 chose the arrangement, and but for magnetic metals and some other magnets set the film's thinning and inner displacements and each slab's far face, which DFT holds as they are. r²SCAN+rVV10 in our DFT code (PAW, 480 eV, dipole correction) relaxed up to 6 Å on each side of the interface, and the same atoms of each slab alone, for up to three pairs of endings. The values are those of the pair with the highest work of separation less the cost of its two cuts, which is the potential's less what the bare slabs gain in DFT.", "check_against_measurements": {"summary": "The works were compared with published values for 30 pairs. The 6 pairs of solid elements, whose values rest on estimated surface energies, were 0.27 J/m² off (root mean square), but the 24 of a metal on a carbide, nitride or boride, mostly measured as liquid drops and then raised by 28% (the median by which the solid metals' calculated surface energies exceed their liquids' measured surface tensions), were 1.3 J/m² too high on average, and their differences hardly beat predicting none (1.15 against 1.26 J/m²). The work functions of 41 faces, nearly all of elements, were 0.31 eV off, and 0.11 eV too low on average. Works between other compounds, and the distance, are unchecked. About a fifth of the library was added after this comparison: most of its magnets, ordered alloys and semimetals, every crystal of over 24 atoms, and those with Pr, Nd or a noble gas.", "properties": {"work of separation": {"bar": "missed, with an error in a change of 1.18 J/m², against a bar of 0.45 and 1.44 for predicting no change", "least_change_taken_as_resolved": "1.45 J/m²"}, "contact potential": {"bar": "missed, with an error in a change of 0.41 eV, against a bar of 0.30 and 0.82 for predicting no change", "least_change_taken_as_resolved": "0.45 eV"}}}, "warnings": ["Nothing tests how far the two crystals would react in time, or whether this interface could be grown. Other faces, endings or oxygen contents can give very different values."], "substrate": {"formula": "ScB2", "space_group": "P6/mmm", "lattice_lengths_A": [3.143, 3.143, 3.53], "face": "(11-20)", "cells_in_the_ending": 1, "outer_planes_before_relaxing": "ScB₂, ScB₂ at 1.6 Å", "on_the_relaxed_bare_face": "each element's outermost atom lies at a depth of 0.0 Å for Sc and 0.3 Å for B", "bare_work_function_eV": 3.79}, "film": {"formula": "FeNi3", "space_group": "Pm-3m", "lattice_lengths_A": [3.505, 3.505, 3.505], "face": "(100)", "cells_in_the_ending": 1, "outer_planes_before_relaxing": "Ni₂, FeNi at 1.8 Å", "on_the_relaxed_bare_face": "each element's outermost atom lies at a depth of 0.0 Å for Ni and 1.6 Å for Fe", "note": "The lattice lengths are the unstrained crystal's, and the bare levels the strained film's.", "bare_work_function_eV": 4.73}, "fit": "3 cells of FeNi₃(100) on 2 of ScB₂(11-20), with [010] along [0001], in 38.4 Å² and 96 atoms; the film is strained by +3.6% and +0.7% in the plane and −2.4% along its normal", "values": {"work_of_separation_J_per_m2": 4.38, "shortest_distance_across_A": 2.07, "contact_potential_eV": 0.94}, "standard_errors": {}, "definitions": {"work_of_separation_J_per_m2": "The energy to part the interface into two relaxed slabs, with the film still strained.", "shortest_distance_across_A": "The shortest distance between an atom of the substrate and one of the film.", "contact_potential_eV": "The film's work function less the substrate's, on the bare faces that join."}, "search": ["the learned potential PET-MAD, with D3's dispersion, relaxed 32 placings of 2 pairs of endings, and has a work of separation of 4.10 J/m² for this one", "ScB₂ ends, before relaxing and in one cell of its face, in ScB₂, ScB₂ at 1.6 Å", "FeNi₃ ends, before relaxing and in one cell of its face, in Ni₂, FeNi at 1.8 Å", "the potential has no spin, and was given Cr in place of Fe", "in the search, ferromagnetic FeNi₃ kept its bulk's structure throughout"], "other_endings": ["in the same DFT with FeNi₃ ending in FeNi, Ni₂ at 1.8 Å, which ranks 0.51 J/m² behind: contact potential +0.98 eV and work of separation 3.91 J/m², with a bare work function of 4.77 eV for FeNi₃ and Ni–B nearest across (its joined cell's furthest atom, of B, moved 0.53 Å; less sure, for the start of a reaction or of mixing)"], "bonding": "shortest distance across 2.07 Å (Ni–B, the film's atom first); contacts within 1.17 times their covalent radii and 0.7 Å of both atoms' shortest: Ni–B 20.8 per nm² at 2.07–2.10 Å, Ni–Sc 10.4 per nm² at 2.39–2.42 Å", "structure": {"cell_A": [[3.53, 0.0, 0.0], [0.0, 10.889, 0.0], [0.0, 0.0, 38.4]], "symbols": "Sc B B Sc B B Sc B B Sc B B Sc B B Sc B B Sc B B Sc B B Sc B B Sc B B Sc B B Sc B B Sc B B Sc B B Sc B B Sc B B Fe Ni Ni Ni Fe Ni Ni Ni Fe Ni Ni Ni Fe Ni Ni Ni Fe Ni Ni Ni Fe Ni Ni Ni Fe Ni Ni Ni Fe Ni Ni Ni Fe Ni Ni Ni Fe Ni Ni Ni Fe Ni Ni Ni Fe Ni Ni Ni", "substrate_atoms": 48, "positions_from_the_learned_potential_A": [[0.0, 2.72, 6.83], [1.77, 0.81, 7.06], [1.77, 4.63, 7.06], [0.0, 0.0, 8.51], [1.77, 3.6, 8.44], [1.76, 1.84, 8.44], [0.0, 2.72, 10.01], [1.76, 0.91, 10.03], [1.77, 4.53, 10.03], [0.0, 0.0, 11.58], [1.76, 3.63, 11.58], [1.76, 1.81, 11.58], [3.53, 2.72, 13.13], [1.76, 0.91, 13.14], [1.76, 4.54, 13.14], [3.53, 0.0, 14.69], [1.76, 3.62, 14.7], [1.76, 1.82, 14.7], [3.49, 2.72, 16.29], [1.76, 0.92, 16.26], [1.76, 4.52, 16.26], [0.01, 10.88, 17.67], [1.69, 3.58, 17.82], [1.69, 1.86, 17.82], [0.0, 8.16, 6.83], [1.77, 6.25, 7.06], [1.77, 10.08, 7.06], [0.0, 5.44, 8.51], [1.77, 9.05, 8.44], [1.76, 7.28, 8.44], [0.0, 8.17, 10.01], [1.76, 6.35, 10.03], [1.77, 9.98, 10.03], [0.0, 5.44, 11.58], [1.76, 9.07, 11.58], [1.76, 7.26, 11.58], [0.0, 8.17, 13.13], [1.77, 6.35, 13.14], [1.77, 9.98, 13.14], [0.0, 5.44, 14.69], [1.77, 9.07, 14.7], [1.77, 7.27, 14.7], [0.03, 8.17, 16.29], [1.77, 6.36, 16.26], [1.77, 9.97, 16.26], [0.01, 5.45, 17.67], [1.82, 9.03, 17.81], [1.82, 7.3, 17.81], [2.68, 4.52, 31.57], [0.91, 2.71, 31.57], [2.68, 2.71, 29.86], [0.91, 4.52, 29.86], [2.68, 4.52, 28.15], [0.91, 2.71, 28.15], [2.68, 2.71, 26.44], [0.91, 4.52, 26.44], [2.68, 4.52, 24.73], [0.91, 2.71, 24.73], [2.68, 2.71, 23.01], [0.91, 4.52, 23.01], [2.68, 4.52, 21.3], [0.91, 2.71, 21.3], [2.68, 2.71, 19.59], [0.91, 4.52, 19.59], [2.68, 0.89, 31.57], [0.91, 9.97, 31.57], [2.68, 9.97, 29.86], [0.91, 0.89, 29.86], [2.68, 0.89, 28.15], [0.91, 9.97, 28.15], [2.68, 9.97, 26.44], [0.91, 0.89, 26.44], [2.68, 0.89, 24.73], [0.91, 9.97, 24.73], [2.68, 9.97, 23.01], [0.91, 0.89, 23.01], [2.68, 0.89, 21.3], [0.91, 9.97, 21.3], [2.68, 9.97, 19.59], [0.91, 0.89, 19.59], [2.68, 8.15, 31.57], [0.91, 6.34, 31.57], [2.68, 6.34, 29.86], [0.91, 8.15, 29.86], [2.68, 8.15, 28.15], [0.91, 6.34, 28.15], [2.68, 6.34, 26.44], [0.91, 8.15, 26.44], [2.68, 8.15, 24.73], [0.91, 6.34, 24.73], [2.68, 6.34, 23.01], [0.91, 8.15, 23.01], [2.68, 8.15, 21.3], [0.91, 6.34, 21.3], [2.68, 6.34, 19.59], [0.91, 8.15, 19.59]], "relaxed_positions_A": [[0.0, 2.72, 6.83], [1.77, 0.81, 7.06], [1.77, 4.63, 7.06], [0.0, 0.0, 8.51], [1.77, 3.6, 8.44], [1.76, 1.84, 8.44], [0.0, 2.72, 10.01], [1.76, 0.91, 10.03], [1.77, 4.53, 10.03], [0.0, 0.0, 11.58], [1.76, 3.63, 11.58], [1.76, 1.81, 11.58], [3.53, 2.72, 13.15], [1.76, 0.9, 13.15], [1.76, 4.54, 13.15], [3.52, -0.0, 14.74], [1.75, 3.62, 14.71], [1.75, 1.82, 14.71], [3.48, 2.72, 16.29], [1.75, 0.91, 16.29], [1.75, 4.53, 16.29], [-0.01, 10.9, 17.85], [1.69, 3.59, 17.81], [1.69, 1.85, 17.81], [0.0, 8.16, 6.83], [1.77, 6.25, 7.06], [1.77, 10.08, 7.06], [0.0, 5.44, 8.51], [1.77, 9.05, 8.44], [1.76, 7.28, 8.44], [0.0, 8.17, 10.01], [1.76, 6.35, 10.03], [1.77, 9.98, 10.03], [0.0, 5.44, 11.58], [1.76, 9.07, 11.58], [1.76, 7.26, 11.58], [-0.0, 8.17, 13.16], [1.77, 6.35, 13.16], [1.76, 9.98, 13.16], [-0.0, 5.44, 14.74], [1.77, 9.07, 14.72], [1.77, 7.26, 14.72], [0.03, 8.16, 16.3], [1.77, 6.35, 16.29], [1.77, 9.98, 16.29], [-0.0, 5.43, 17.85], [1.82, 9.04, 17.8], [1.82, 7.29, 17.8], [2.68, 4.53, 31.56], [0.92, 2.71, 31.56], [2.68, 2.71, 29.85], [0.92, 4.53, 29.85], [2.68, 4.53, 28.14], [0.92, 2.71, 28.14], [2.68, 2.71, 26.43], [0.92, 4.53, 26.43], [2.68, 4.53, 24.72], [0.92, 2.71, 24.72], [2.71, 2.71, 23.01], [0.95, 4.54, 23.01], [2.81, 4.51, 21.27], [0.96, 2.71, 21.33], [3.05, 2.72, 19.14], [1.23, 4.4, 19.67], [2.68, 0.9, 31.56], [0.92, 9.97, 31.56], [2.68, 9.97, 29.85], [0.92, 0.9, 29.85], [2.68, 0.9, 28.14], [0.92, 9.97, 28.14], [2.68, 9.97, 26.43], [0.92, 0.9, 26.43], [2.68, 0.9, 24.72], [0.92, 9.97, 24.72], [2.65, 9.98, 23.01], [0.95, 0.89, 23.01], [2.81, 0.92, 21.27], [0.81, 9.96, 21.29], [2.42, 9.8, 19.66], [1.23, 1.03, 19.67], [2.68, 8.16, 31.56], [0.92, 6.34, 31.56], [2.68, 6.34, 29.85], [0.92, 8.16, 29.85], [2.68, 8.16, 28.14], [0.92, 6.34, 28.14], [2.68, 6.34, 26.43], [0.92, 8.16, 26.43], [2.68, 8.16, 24.72], [0.92, 6.34, 24.72], [2.65, 6.34, 23.01], [0.88, 8.16, 23.02], [2.63, 8.16, 21.33], [0.81, 6.36, 21.29], [2.42, 6.52, 19.66], [0.65, 8.16, 19.27]], "largest_force_eV_per_A": 0.077}, "run_times": ["structure search with the learned potential PET-MAD and D3 (96 atoms): 164 s on 16 vCPUs (AMD EPYC).", "r²SCAN+rVV10 relaxation of a slab in our DFT code, 5 runs (48 to 96 atoms): 49 to 2,210 s each on 16 vCPUs (AMD EPYC, Intel Xeon).", "r²SCAN+rVV10 single point of a slab in our DFT code, 2 runs (96 atoms): 246 to 358 s each on 60 vCPUs (AMD EPYC, Intel Xeon).", "r²SCAN+rVV10 single point of a slab in our DFT code, 3 runs (48 atoms): 41 to 240 s each on 16 vCPUs (AMD EPYC, Intel Xeon).", "r²SCAN+rVV10 single point of a slab in our DFT code, with no result as it stopped with an error, 4 runs: 438 to 468 s each on 16 vCPUs (Intel Xeon)."]}